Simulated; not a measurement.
{"formula": "RaCm2Si2S8", "space_group": "Cc", "property": "relaxed structure and formation energy", "method": {"name": "r²SCAN+rVV10", "program": "dft", "known_error": "On compounds of Pa to Cm in our tests, with or without rVV10, it missed over 50 measured formation enthalpies by 0.07 to 0.08 eV per atom and 147 volumes by 2.2% on average."}, "notes": ["DFT took every step of the relaxation. No distortion of lower symmetry was looked for, except any that an order of spins or orbitals brings, so the crystal may be unstable against one.", "The values with spin–orbit coupling rest on a further run, with no atom moved and the spins started along c. All the others leave it out. With Pa to Cm we haven't tested the coupling's effect on the formation energy against measurement, and it can differ much between functionals and between programs.", "The hull is built from a list of measured and predicted phases of these elements, in the same method. Most of those were relaxed by a learned potential and then loosely by DFT, which in a few left the potential's cell as it was.", "In our tests the cohesive energies of Th to Cm missed by up to 1 eV per atom.", "The density takes Cm's mass number as 247.", "A label such as Cm1 counts that element's sites, in the structure's order.", "Our list of phases has no other structure of this formula, so none was compared.", "Nearly all the compounds of Cm and Ra from which the hull is built are copies of like elements' compounds, so a missing competing phase is likelier than usual.", "Radium and curium have no stable isotopes, so this crystal is radioactive.", "The gap in r²SCAN+rVV10 is typically 20 to 30% too narrow, by our tests.", "With spin–orbit coupling a gap in r²SCAN+rVV10 is usually too narrow, so it needn't be nearer the real one than the gap without.", "r²SCAN+rVV10 can choose the wrong magnetic order, or give one to a crystal that really has none."], "caution": "Some of these results are doubtful; see the notes after them.", "values": {"formation_energy_eV_per_atom": -1.661, "energy_above_hull_meV_per_atom": 4, "cohesive_energy_eV_per_atom": 5.06, "band_gap_eV": 2.7, "gap_is_direct": false, "least_direct_gap_eV": 2.83, "density_g_per_cm3": 5.39, "volume_Å3_per_atom": 24.49, "magnetic_order": "ferromagnetic", "kind_of_order_is_decided_in_this_method": false, "net_moment_μB_per_formula_unit": 14.0, "formation_energy_with_spin_orbit_eV_per_atom": -1.647, "band_gap_with_spin_orbit_eV": 2.46, "dimensions_of_bonding": 3, "is_polar": true, "nearest_neighbours_Å": {"Si–S": 2.1, "Cm–S": 2.75, "Ra–S": 3.11}, "neighbours": {"Ra": "10 S at 3.11 to 4.11 Å and 3 Si (1 at 3.77, 1 at 3.79 and 1 at 3.91 Å)", "Cm1": "8 S at 2.82 to 3.05 Å", "Cm2": "8 S at 2.75 to 3.43 Å", "Si1 and Si2": "4 S at 2.10 to 2.16 Å [SiS₄ tetrahedron, angles 103 to 120°]", "S1 and S7": "1 Si at 2.14 Å, 2 Cm at 2.89 to 3.05 Å and 1 Ra at 3.22 to 3.25 Å", "S2": "1 Si at 2.16 Å, 2 Cm at 2.86 and 2.94 Å and 2 Ra at 3.29 and 4.11 Å", "S3": "1 Si at 2.12 Å, 2 Cm at 2.82 and 2.88 Å and 1 Ra at 3.66 Å", "S4": "1 Si at 2.14 Å, 3 Cm (1 at 2.93, 1 at 2.99 and 1 at 3.25 Å) and 1 Ra at 3.88 Å", "S5": "1 Si at 2.10 Å, 2 Cm at 2.89 and 3.43 Å and 1 Ra at 3.14 Å", "S6": "1 Si at 2.10 Å, 1 Cm at 2.89 Å and 2 Ra at 3.11 and 3.21 Å", "S8": "1 Si at 2.11 Å and 2 Cm at 2.75 and 2.95 Å"}, "shortest_distances_of_other_pairs_Å": {"Cm–Si": 3.5}, "lowest_mixture_of_other_formulas": [{"formula": "Cm4Si3S12", "space_group": "R3c", "share_of_atoms": 0.731, "formation_energy_eV_per_atom": -1.588, "structure_is_by_analogy": true}, {"formula": "Ra2SiS4", "space_group": "Pnma", "share_of_atoms": 0.269, "formation_energy_eV_per_atom": -1.871, "structure_is_by_analogy": true}], "energy_above_that_mixture_meV_per_atom": 4}, "structure": {"cell": {"a": 15.289, "b": 9.32, "c": 10.229, "beta": 119.1}, "sites": [["Ra", "4a", 0, 0.0622, 0], ["Cm", "4a", 0.1632, 0.4032, 0.5081], ["Cm", "4a", 0.318, 0.061, 0.0159], ["Si", "4a", 0.2371, 0.2687, 0.24], ["Si", "4a", 0.3996, 0.2209, 0.7741], ["S", "4a", 0.1684, 0.2699, 1.0007], ["S", "4a", 0.1678, 0.146, 0.3443], ["S", "4a", 0.2282, 0.4826, 0.3027], ["S", "4a", 0.2508, 0.1467, 0.706], ["S", "4a", 0.3769, 0.1719, 0.311], ["S", "4a", 0.3792, 0.4233, 0.6722], ["S", "4a", 0.4814, 0.2153, 0.0137], ["S", "4a", 0.4852, 0.0923, 0.7088]], "relaxed_in": "r²SCAN+rVV10", "before_relaxation": {"source": "a guess, made by putting other elements into another crystal's structure, with its cell estimated from like compounds, by learned potentials and a fit to DFT's volumes", "space_group": "Cc", "cell": {"a": 15.639, "b": 9.274, "c": 10.29, "beta": 119.03}, "sites": [["Ra", "4a", 0, 0.0737, 0], ["Cm", "4a", 0.1719, 0.4019, 0.5039], ["Cm", "4a", 0.3271, 0.0601, 0.0109], ["Si", "4a", 0.2412, 0.2653, 0.2328], ["Si", "4a", 0.4095, 0.2281, 0.7719], ["S", "4a", 0.1722, 0.2636, 0.9945], ["S", "4a", 0.1741, 0.1395, 0.3361], ["S", "4a", 0.2328, 0.482, 0.2973], ["S", "4a", 0.2638, 0.1495, 0.7006], ["S", "4a", 0.38, 0.1698, 0.3053], ["S", "4a", 0.388, 0.4364, 0.6748], ["S", "4a", 0.4903, 0.2207, 0.0104], ["S", "4a", 0.492, 0.0974, 0.7032]]}}, "notes_on_the_results": {"notes": ["The lowest orders that were compared lie within 1 meV per magnetic atom of each other, so in this method the crystal would order only below about 10 K, if at all, unless other pairs of spins couple more strongly.", "Through its 10 S, Ra shares faces with 2 Cm, edges with 2 Ra, 5 Cm and 4 Si, and corners with 3 Cm and 2 Si. Through its 8 S, Cm1 shares a face with 1 Ra, edges with 3 Ra, 1 Cm and 4 Si, and corners with 1 Ra and 6 Cm. Through its 8 S, Cm2 shares a face with 1 Ra, edges with 2 Ra, 3 Cm and 4 Si, and corners with 2 Ra and 4 Cm. Through its 4 S, each Si shares edges with 2 Ra and 4 Cm, and a corner with 1 Ra.", "The formation energy is relative to bcc Ra, antiferromagnetic distorted double hcp Cm, diamond Si and orthorhombic S₈.", "The relaxed crystal is itself among the listed phases, one built by analogy with a form of BaLa₂Si₂S₈.", "The magnetic order is undecided, since the lowest states are too close to rank with confidence.", "The band gap runs from the top of the valence bands at the zone-boundary point k = (0.5, 0.5, 0) in the majority spin to the bottom of the conduction bands at a point near k = (0.83, 0, −0.25) in the other. The least direct gap within one spin lies at the zone-boundary point k = (0.5, 0.5, 0). Here k is in the reciprocal axes of the conventional cell."]}, "run_times": {"relaxation_and_ground_state": ["r²SCAN+rVV10 single point, 20 runs (spin-polarised): from 31 s (26 atoms, 16 k-points, light settings) to 10 min (52 atoms, 40 k-points) on 16 vCPUs, summing to 57 min.", "r²SCAN+rVV10 single point (104 atoms, 20 k-points, spin-polarised): 28 min on 32 vCPUs (Intel Xeon).", "r²SCAN+rVV10 relaxation (26 atoms, 16 k-points, spin-polarised, 9 steps): 4.0 min on 16 vCPUs (AMD EPYC).", "r²SCAN+rVV10 single point with band energies, 3 runs (26 atoms, spin-polarised): from 3.0 min (16 k-points, bands at 17 k-points) to 7.1 min (80 k-points, bands at 48 k-points) on 16 vCPUs (Intel Xeon), summing to 16 min.", "r²SCAN+rVV10+SOC single point with band energies, 2 runs (26 atoms, 16 k-points): 8.2 min (bands at 17 k-points) and 2.6 h (with a search for the band edges over many further k-points) on 16 vCPUs (Intel Xeon).", "Together these used 79 vCPU-hours."]}}